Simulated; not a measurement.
{"formula": "ZrTi3Pd2", "space_group": "P4mm", "property": "optical response and colour of a metal", "method": {"name": "r²SCAN", "program": "dft", "known_error": "In our tests on 21 metals, its reflectance near 633 nm missed the measured one by 4 percentage points in the median, but by 19 to 28 in copper, TiN and AuAl₂, and in an earlier test by 38 in VN."}, "notes": ["The spectrum is that of independent particles, without local fields or spin–orbit coupling. The free electrons' damping isn't calculated, but taken as 0.1 eV. The transitions between bands are smeared by 0.1 eV, and their lifetimes, which would smooth peaks and dips, are left out.", "A reflectance is a flat surface's at normal incidence, and the colour is that of its mirror reflection in daylight. They and ε are means over polarisations. The film is free-standing and has that mean ε, and the sunlight is AM1.5G. The sphere is far smaller than the wavelength, and a value for a range is a mean over photon energy.", "The lowest plasmon is taken as the first energy at which ε₁ rises through zero with an ε₂ under 2, or under 5 if that zero is sharp. The strongest peak of energy loss can lie far higher. Over 8 eV ε₁ often grazes zero, so the plasmon can be many eV wide, and another zero could have counted. Its energy hasn't been tested against measurement."], "values": {"unscreened_plasma_energy_of_free_electrons_eV": 3.74, "least_unscreened_plasma_energy_over_polarisations_eV": 2.89, "polarisation_of_plasmon_and_onset": "across c", "lowest_plasmon_eV": 11.97, "interband_onset_eV": null, "reflectance_percent": {"450 nm": 60, "550 nm": 63, "633 nm": 65, "650 nm": 65}, "permittivity_at_633_nm": {"ε1": -7.9, "ε2": 32}, "interband_ε2": {"0.5 eV": 58, "0.75 eV": 50, "1 eV": 38, "1.25 eV": 36, "1.5 eV": 38, "2 eV": 30, "3 eV": 10, "5 eV": 9.2}, "plasmonic_quality_−ε1/ε2_at_633_nm": 0.25, "colour_CIELAB": {"L*": 84, "a*": 0, "b*": 3, "C*": 3}, "sunlight_absorbed_by_an_opaque_piece_percent": 38, "daylight_through_a_10_nm_film_percent": 17, "width_of_hyperbolic_range_eV": 0.0, "absorption_of_a_small_sphere_in_water_um2_per_um3": {"400 to 700 nm": 15, "700 to 1350 nm": 3.7}, "mean_interband_ε2_from_800_to_2500_nm": 42}, "structure": {"cell": {"a": 3.12, "c": 10.466}, "sites": [["Zr", "1a", 0, 0, 0], ["Ti", "1a", 0, 0, 0.339], ["Ti", "1b", 0.5, 0.5, 0.5028], ["Ti", "1b", 0.5, 0.5, 0.8104], ["Pd", "1a", 0, 0, 0.6577], ["Pd", "1b", 0.5, 0.5, 0.1927]], "relaxed_in": "r²SCAN", "starting_structure": "a calculated one from the Open Quantum Materials Database"}, "ground_state": {"method": "r²SCAN", "program": "dft", "energy_above_hull_meV_per_atom": 14, "magnetic_order": "none"}, "notes_on_the_results": {"notes": ["The free electrons' plasma energy is 3.74 eV (4.1 across c and 2.9 along c). The plasmon is given for light polarised across c, where the crystal conducts best. That polarisation's ε₁ first rises through zero at 0.62 eV, but with an ε₂ of 54 that is too damped to count as a plasmon. The lowest zero that is sharp, or has little loss, is the plasmon at 11.97 eV.", "Up to 8 eV, the mean ε₂ of the transitions between bands has a local peak of 14 at 4.4 eV. For light polarised across c, the ε₂ of the transitions between bands is already over 1 at 0.3 eV, the lowest energy that is looked at, so no onset is given. A clear window, in which it stays under 1 just above the plasmon, is looked for only where the plasmon lies under 5 eV.", "At 633 nm, depending on the polarisation, it reflects 68% across c and 60% along c, a contrast of 8 points.", "Between 0.5 and 5 eV, a small sphere of it in water absorbs with its most prominent peak at 3.12 eV, where its cross-section for each volume is 33 μm² per μm³ and ε is −2.4 + 9.9i for the polarisation that absorbs most. By 5 eV that cross-section has risen further, to 56. The sphere's plasmon needs ε₁ near −3.5 and a small ε₂.", "From 0.63 eV to 1.18 eV, ε₁ is negative for one polarisation and positive for another, and that is the widest of several such stretches. But to count as hyperbolic it has to be larger in size than ε₂ in both, and no such range is 0.05 eV wide. Within that stretch it comes nearest at 0.96 eV, where ε is 5.2 + 42i across c and −4.7 + 41i along c."]}, "run_times": {"this_property": ["r²SCAN single point with independent-particle optics (6 atoms, 588 k-points, 147-point k-mesh for the optics, 105 bands, k·p interpolation between the k-points): 58 s on 4 vCPUs (AMD EPYC)."]}}